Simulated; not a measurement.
{"material": "amorphous SiO₂/largely crystalline HfO₂ with an oxide layer of 75% Y and 25% B", "family": "dipole layers between amorphous silica and largely crystalline hafnia", "design": {"dopant": "Y", "codopant": "B", "share": 25}, "added_cations_1e14_per_cm2": {"B": 1.81, "Y": 5.44}, "method": "Learned potentials made this structure. NEP89 quenched the two films, and PET-MAD relaxed them, and then, with every mass set to 25 u, melted the middle of the stack at 5000 K, held it at 3200 K for 4.5 ps, cooled it to 1400 K in 9 ps and then to 100 K, and relaxed it. r²SCAN at 500 eV (PAW, Γ point, dipole correction) then relaxed it for up to 12 steps, towards 0.12 eV/Å. Atoms tagged 0 stayed where the potentials put them, and those tagged 2 moved as one body. The undoped stacks' and crystalline oxides' values were calculated beforehand in the DFT code, with the same PAW files. A threshold shift is the vacuum step of a blank, which is the same stack with a layer of HfO₂, less this stack's.", "check_against_measurements": "This method missed its check: for six elements, differences between mean shifts were 0.32 V off, where 0.25 was allowed and predicting no change gives 0.44. That supports a large change's direction, and not its size. The other quantities are unchecked. No measured shift was compared for B. Measured with Y alone, in other stacks: −0.14 V for 0.1 nm of its oxide, and −0.22 V for 0.7 nm (Zheng et al., IEEE Transactions on Electron Devices, 2022).", "limits": "There is no silicon channel, gate metal or fixed charge, and the layer was put at the interface by hand. The potentials have no explicit long-range electrostatics. PET-MAD's energies favour large dipoles more than r²SCAN's do, so it probably exaggerates differences between layers. The slab's free faces can set its gap. The melt's height is fixed by an assumed volume for each oxide, which the added thickness mostly repeats.", "note": "This is one small glass. Its step scatters from glass to glass by 0.6 to 1.2 V, depending on the layer, so only the mean of many is a prediction. A state's shares are as the DFT code divides it among the atoms, and another division would give other shares.", "zero_of_the_shifts": "The blank only adds HfO₂ to HfO₂, which should shift nothing, yet its vacuum step lies 0.26 ± 0.05 V from that of the stack with no layer, for an unknown cause. So the zero of these shifts is unsure by about that much, and those from the blank were mostly more negative than the measured ones.", "threshold_shift_of_all_cells_V": {"mean": -0.289, "standard_error": 0.069, "cells": 127, "mean_from_the_stack_with_no_layer": -0.021}, "r2SCAN": {"vacuum_step_hafnia_less_silica_eV": -1.472, "slab_gap_eV": 4.271, "highest_filled_state_shares": {"Si": 0.03, "O": 0.95, "Hf": 0.0, "B": 0.0, "Y": 0.02}, "lowest_empty_state_shares": {"Si": 0.0, "O": 0.4, "Hf": 0.6, "B": 0.0, "Y": 0.0}, "threshold_shift_V": -0.549, "largest_force_left_eV_per_angstrom": 0.251, "dopants": {"B": {"effective_coordination_number": 2.97, "oxygen_bond_angstrom": 1.372, "share_of_its_oxygens_on_Si": 0.33, "share_of_its_oxygens_on_Hf": 0.5}, "Y": {"effective_coordination_number": 5.04, "oxygen_bond_angstrom": 2.265, "share_of_its_oxygens_on_Si": 0.69, "share_of_its_oxygens_on_Hf": 0.38}}, "Si_O_Si_bridges": 35, "oxygens_on_one_Si": 26, "O_O_bonds": 0}, "structure_from_the_learned_potentials": {"cell_angstrom": [10.5, 10.5, 29.0], "elements": "Si O O Si O O Si O O O O O O O O O O O Si Si O Si O O O O Si Si O O Si O O Si Si O Si O Si Si O O O O Si Si O O O O O O O Si Si O O O Si Si Si O O Si O O O Si O O O Si O Hf Hf O Hf O O O Hf O O Hf O O O O O O Hf Hf Hf O O O O Hf O Hf Hf O O Hf Hf O O Hf O Hf Hf O Hf O Hf O Hf O O O O O Hf O O Hf O O O Hf O O O O O O O O O O O Hf O Hf O O O O B O Y O O B O Y Y O Y O O Y O Y", "tags": "11011001011100100110111101100100010001010000011110010010001101101000101011122212211221222112121122221112122112222112111122112212112121122122111211111111111111111111", "positions_angstrom": [[4.224, 4.705, 14.621], [1.714, 7.224, 12.642], [6.627, 9.704, 5.36], [8.727, 2.761, 14.223], [9.695, 7.063, 12.118], [6.718, 4.893, 7.554], [4.509, 2.993, 8.267], [5.9, 2.887, 9.097], [7.6, 8.615, 7.652], [1.842, 1.683, 13.07], [3.684, 6.89, 9.62], [6.161, 8.161, 9.761], [5.556, 5.339, 5.216], [1.045, 4.351, 5.877], [3.955, 9.634, 9.811], [8.348, 3.036, 8.217], [1.243, 9.675, 5.491], [0.263, 9.532, 12.681], [1.638, 5.887, 13.573], [0.204, 8.68, 6.267], [3.226, 0.28, 16.406], [8.636, 0.386, 19.14], [3.307, 8.999, 14.339], [10.485, 1.02, 10.0], [4.457, 6.346, 7.336], [7.447, 3.353, 15.052], [4.608, 8.111, 10.22], [7.862, 9.688, 6.437], [9.864, 2.401, 6.18], [10.189, 3.414, 10.53], [4.021, 10.445, 8.376], [7.293, 3.114, 5.769], [2.915, 6.08, 5.243], [0.772, 2.497, 9.741], [3.371, 5.82, 8.399], [4.822, 3.277, 6.687], [7.117, 3.914, 8.797], [0.891, 8.545, 10.472], [1.555, 5.878, 6.133], [0.427, 8.056, 12.012], [3.652, 4.265, 8.816], [3.831, 10.454, 5.256], [1.917, 5.953, 7.714], [3.85, 1.557, 8.466], [6.113, 4.17, 6.215], [2.251, 3.166, 13.514], [10.228, 6.539, 9.171], [3.102, 5.974, 14.375], [5.5, 5.703, 14.248], [1.891, 1.73, 6.109], [5.171, 9.845, 7.395], [3.88, 3.551, 13.54], [8.015, 0.734, 6.925], [0.844, 2.901, 6.614], [10.321, 8.13, 9.234], [9.223, 9.119, 5.759], [2.683, 10.059, 7.541], [0.941, 3.118, 8.227], [2.586, 9.426, 15.736], [7.434, 9.085, 9.251], [2.395, 0.167, 6.054], [1.627, 4.506, 12.713], [8.217, 1.84, 18.491], [8.362, 2.306, 6.746], [2.175, 2.183, 10.42], [4.749, 7.971, 5.337], [0.517, 7.113, 5.876], [4.431, 6.442, 5.722], [7.592, 4.463, 10.206], [0.293, 8.938, 7.874], [7.302, 0.119, 9.734], [5.069, 9.499, 5.796], [7.483, 0.364, 20.296], [6.471, 2.191, 19.735], [9.151, 3.804, 18.542], [3.679, 9.146, 21.964], [4.797, 7.397, 22.253], [6.162, 0.394, 23.725], [2.36, 7.577, 19.613], [3.678, 5.651, 21.964], [4.794, 0.396, 22.25], [4.648, 4.25, 16.112], [10.194, 5.545, 18.186], [7.46, 9.14, 23.354], [3.679, 2.148, 21.962], [10.367, 7.37, 20.176], [8.93, 5.643, 21.965], [6.206, 2.14, 21.767], [8.604, 0.39, 23.776], [7.56, 4.894, 17.76], [4.584, 7.641, 13.742], [2.212, 9.144, 23.358], [1.16, 5.732, 19.57], [3.355, 3.898, 23.777], [6.247, 8.446, 14.376], [2.638, 5.624, 18.047], [8.604, 3.888, 23.774], [4.794, 3.899, 22.25], [8.609, 7.392, 23.782], [7.457, 2.139, 23.351], [3.974, 0.587, 18.309], [4.967, 9.206, 18.223], [0.142, 8.798, 17.863], [2.209, 2.146, 23.353], [3.838, 7.343, 18.29], [0.913, 3.897, 23.726], [8.931, 9.14, 21.964], [0.946, 9.046, 19.565], [9.673, 1.771, 15.164], [10.048, 7.392, 22.256], [10.044, 3.891, 22.251], [0.96, 9.135, 21.773], [7.459, 5.641, 23.354], [10.101, 0.358, 19.911], [6.427, 9.052, 19.653], [3.361, 7.399, 23.784], [1.334, 2.259, 19.589], [7.536, 7.32, 19.337], [2.386, 3.942, 19.834], [5.014, 0.483, 20.117], [6.208, 9.138, 21.769], [6.167, 7.392, 23.727], [3.889, 4.014, 18.292], [1.874, 3.393, 15.075], [6.163, 3.895, 23.725], [2.209, 5.647, 23.356], [2.222, 0.29, 19.382], [0.956, 2.14, 21.769], [5.071, 3.909, 20.037], [6.825, 5.078, 15.915], [6.207, 5.642, 21.768], [6.844, 7.177, 16.302], [0.957, 5.64, 21.771], [10.37, 3.842, 20.155], [8.474, 1.828, 12.885], [3.355, 0.398, 23.775], [8.928, 2.139, 21.961], [2.73, 2.323, 17.951], [0.918, 7.391, 23.732], [0.913, 0.396, 23.726], [7.659, 3.897, 20.001], [6.506, 5.628, 19.634], [5.098, 7.389, 20.121], [10.045, 0.391, 22.251], [2.872, 8.201, 16.754], [0.388, 5.997, 14.582], [8.387, 8.742, 15.454], [4.546, 7.982, 11.826], [7.156, 8.137, 15.362], [8.884, 8.626, 9.842], [9.66, 10.181, 14.45], [9.555, 4.153, 13.802], [5.159, 5.752, 18.135], [9.711, 5.274, 14.62], [0.165, 2.495, 17.97], [8.493, 1.731, 10.642], [1.308, 1.734, 16.203], [8.748, 5.706, 15.453], [8.965, 7.486, 17.541], [8.092, 9.602, 18.317], [1.061, 10.001, 15.454], [1.722, 0.343, 11.359], [5.26, 2.173, 18.121], [9.458, 5.41, 10.762]]}, "structure_after_r2SCAN": {"cell_angstrom": [10.5, 10.5, 29.0], "elements": "Si O O Si O O Si O O O O O O O O O O O Si Si O Si O O O O Si Si O O Si O O Si Si O Si O Si Si O O O O Si Si O O O O O O O Si Si O O O Si Si Si O O Si O O O Si O O O Si O Hf Hf O Hf O O O Hf O O Hf O O O O O O Hf Hf Hf O O O O Hf O Hf Hf O O Hf Hf O O Hf O Hf Hf O Hf O Hf O Hf O O O O O Hf O O Hf O O O Hf O O O O O O O O O O O Hf O Hf O O O O B O Y O O B O Y Y O Y O O Y O Y", "tags": "11011001011100100110111101100100010001010000011110010010001101101000101011122212211221222112121122221112122112222112111122112212112121122122111211111111111111111111", "positions_angstrom": [[3.954, 5.036, 14.25], [1.46, 7.67, 12.761], [6.627, 9.704, 5.36], [8.427, 3.122, 13.912], [9.558, 7.172, 12.1], [6.718, 4.893, 7.554], [4.509, 2.993, 8.267], [5.905, 2.885, 9.087], [7.6, 8.615, 7.652], [1.528, 2.063, 13.031], [3.656, 6.889, 9.607], [6.132, 8.141, 9.777], [5.556, 5.339, 5.216], [1.045, 4.351, 5.877], [3.955, 9.642, 9.791], [8.348, 3.036, 8.217], [1.243, 9.675, 5.491], [-0.154, 9.824, 12.452], [1.343, 6.199, 13.452], [0.204, 8.68, 6.267], [2.96, 0.751, 15.888], [8.289, 0.848, 18.619], [2.94, 9.872, 13.496], [10.501, 1.011, 9.935], [4.457, 6.346, 7.336], [7.145, 3.749, 14.684], [4.563, 8.122, 10.186], [7.862, 9.688, 6.437], [9.864, 2.401, 6.18], [10.187, 3.383, 10.503], [4.021, 10.445, 8.376], [7.293, 3.114, 5.769], [2.915, 6.08, 5.243], [0.776, 2.47, 9.725], [3.371, 5.82, 8.399], [4.822, 3.277, 6.687], [7.117, 3.914, 8.797], [0.815, 8.629, 10.463], [1.555, 5.878, 6.133], [0.15, 8.304, 11.951], [3.652, 4.265, 8.816], [3.831, 10.454, 5.256], [1.917, 5.953, 7.714], [3.85, 1.557, 8.466], [6.113, 4.17, 6.215], [2.015, 3.576, 13.177], [10.236, 6.544, 9.238], [2.822, 6.273, 14.18], [5.178, 6.124, 13.945], [1.891, 1.73, 6.109], [5.171, 9.845, 7.395], [3.637, 3.949, 13.08], [8.015, 0.734, 6.925], [0.844, 2.901, 6.614], [10.3, 8.136, 9.225], [9.223, 9.119, 5.759], [2.683, 10.059, 7.541], [0.941, 3.118, 8.227], [2.35, 10.012, 15.025], [7.397, 9.068, 9.243], [2.395, 0.167, 6.054], [1.32, 4.925, 12.407], [7.902, 2.306, 17.972], [8.362, 2.306, 6.746], [2.17, 2.2, 10.466], [4.749, 7.971, 5.337], [0.517, 7.113, 5.876], [4.431, 6.442, 5.722], [7.62, 4.449, 10.196], [0.293, 8.938, 7.874], [7.246, 0.11, 9.683], [5.069, 9.499, 5.796], [7.15, 0.836, 19.785], [6.165, 2.67, 19.212], [8.852, 4.264, 18.046], [3.33, 9.618, 21.419], [4.447, 7.869, 21.708], [5.812, 0.866, 23.18], [2.047, 8.14, 18.88], [3.328, 6.123, 21.42], [4.445, 0.868, 21.705], [4.402, 4.518, 15.706], [9.899, 5.997, 17.651], [7.111, 9.612, 22.809], [3.33, 2.62, 21.418], [10.057, 7.848, 19.606], [8.58, 6.115, 21.42], [5.856, 2.612, 21.222], [8.255, 0.862, 23.23], [7.264, 5.381, 17.324], [4.071, 8.093, 13.661], [1.862, 9.616, 22.812], [0.859, 6.237, 18.994], [3.006, 4.37, 23.232], [5.735, 8.957, 14.188], [2.339, 6.118, 17.462], [8.255, 4.36, 23.229], [4.445, 4.371, 21.706], [8.26, 7.864, 23.236], [7.107, 2.611, 22.806], [3.661, 1.066, 17.798], [4.619, 9.677, 17.665], [-0.172, 9.288, 17.296], [1.859, 2.618, 22.808], [3.572, 7.812, 17.634], [0.563, 4.369, 23.182], [8.582, 9.612, 21.419], [0.601, 9.556, 19.013], [9.4, 2.262, 14.925], [9.699, 7.864, 21.711], [9.695, 4.363, 21.706], [0.61, 9.607, 21.228], [7.11, 6.113, 22.809], [9.75, 0.816, 19.38], [6.068, 9.523, 19.124], [3.011, 7.871, 23.238], [1.034, 2.757, 19.079], [7.213, 7.795, 18.903], [2.066, 4.464, 19.286], [4.687, 0.919, 19.584], [5.858, 9.61, 21.224], [5.818, 7.864, 23.182], [3.575, 4.483, 17.754], [1.761, 3.947, 14.741], [5.813, 4.367, 23.18], [1.859, 6.119, 22.812], [1.887, 0.763, 18.852], [0.606, 2.612, 21.224], [4.75, 4.393, 19.492], [6.499, 5.519, 15.485], [5.857, 6.114, 21.224], [6.528, 7.62, 15.972], [0.608, 6.112, 21.226], [10.052, 4.315, 19.63], [8.256, 2.008, 12.709], [3.006, 0.87, 23.23], [8.579, 2.611, 21.416], [2.435, 2.784, 17.47], [0.568, 7.863, 23.187], [0.564, 0.868, 23.181], [7.35, 4.351, 19.514], [6.191, 6.09, 19.112], [4.731, 7.852, 19.538], [9.696, 0.863, 21.706], [2.965, 8.592, 15.682], [0.101, 6.176, 14.459], [7.989, 9.208, 15.049], [4.363, 8.03, 11.772], [6.748, 8.615, 15.042], [8.855, 8.635, 9.819], [9.262, 10.665, 14.131], [9.224, 4.508, 13.381], [4.851, 6.222, 17.567], [9.364, 5.635, 14.229], [-0.123, 2.977, 17.477], [8.478, 1.726, 10.484], [1.043, 2.212, 15.7], [8.341, 6.159, 14.917], [8.644, 7.932, 17.105], [7.737, 10.058, 17.813], [0.783, 10.46, 14.99], [1.73, 0.428, 11.535], [4.96, 2.622, 17.616], [9.488, 5.376, 10.852]]}, "run_times": ["melt and quench of 2 cells with the learned potential PET-MAD, 64 runs (164 atoms): 1,966 to 5,581 s each on 4 vCPUs (AMD EPYC, Intel Xeon).", "r²SCAN relaxation, 127 runs (164 atoms): 121 to 955 s each on 16 vCPUs (AMD EPYC, Intel Xeon).", "HSE06 single point, 4 runs (164 atoms): 541 to 671 s each on 16 vCPUs (AMD EPYC)."]}